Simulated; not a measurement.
{"material": "amorphous SiO₂/largely crystalline HfO₂ with an oxide layer of 50% C and 50% Sr", "family": "dipole layers between amorphous silica and largely crystalline hafnia", "design": {"dopant": "C", "codopant": "Sr", "share": 50}, "added_cations_1e14_per_cm2": {"C": 3.63, "Sr": 3.63}, "method": "Learned potentials made this structure. NEP89 quenched the two films, and PET-MAD relaxed them, and then, with every mass set to 25 u, melted the middle of the stack at 5000 K, held it at 3200 K for 4.5 ps, cooled it to 1400 K in 9 ps and then to 100 K, and relaxed it. r²SCAN at 500 eV (PAW, Γ point, dipole correction) then relaxed it for up to 12 steps, towards 0.12 eV/Å. Atoms tagged 0 stayed where the potentials put them, and those tagged 2 moved as one body. The undoped stacks' and crystalline oxides' values were calculated beforehand in the DFT code, with the same PAW files. A threshold shift is the vacuum step of a blank, which is the same stack with a layer of HfO₂, less this stack's. In trials with C alone, no chain of bonds joined the silica to the hafnia in 12 of 16 cells. The shift of such a cell is that of two separate faces with the oxide between them, and not of a bonded gate stack. About half of the carbon was free CO₂.", "check_against_measurements": "This method missed its check: for six elements, differences between mean shifts were 0.32 V off, where 0.25 was allowed and predicting no change gives 0.44. That supports a large change's direction, and not its size. The other quantities are unchecked. No measured shift was compared for C. Measured with Sr alone, in other stacks: the most negative of five caps of unknown dose (Kirsch et al., Applied Physics Letters, 2008), whose shifts were 0.25 to 0.6 V in size (Sivasubramani et al., VLSI Symposium 2007).", "limits": "There is no silicon channel, gate metal or fixed charge, and the layer was put at the interface by hand. The potentials have no explicit long-range electrostatics. PET-MAD's energies favour large dipoles more than r²SCAN's do, so it probably exaggerates differences between layers. The slab's free faces can set its gap. The melt's height is fixed by an assumed volume for each oxide, which the added thickness mostly repeats.", "note": "This is one small glass. Its step scatters from glass to glass by 0.6 to 1.2 V, depending on the layer, so only the mean of many is a prediction. A state's shares are as the DFT code divides it among the atoms, and another division would give other shares.", "zero_of_the_shifts": "The blank only adds HfO₂ to HfO₂, which should shift nothing, yet its vacuum step lies 0.26 ± 0.05 V from that of the stack with no layer, for an unknown cause. So the zero of these shifts is unsure by about that much, and those from the blank were mostly more negative than the measured ones.", "threshold_shift_of_all_cells_V": {"mean": -0.908, "standard_error": 0.102, "cells": 125, "mean_from_the_stack_with_no_layer": -0.639}, "r2SCAN": {"vacuum_step_hafnia_less_silica_eV": -0.853, "slab_gap_eV": 4.476, "highest_filled_state_shares": {"Si": 0.0, "O": 0.93, "Hf": 0.06, "Sr": 0.0, "C": 0.0}, "lowest_empty_state_shares": {"Si": 0.0, "O": 0.4, "Hf": 0.6, "Sr": 0.0, "C": 0.0}, "threshold_shift_V": -1.229, "largest_force_left_eV_per_angstrom": 1.168, "dopants": {"C": {"effective_coordination_number": 2.46, "oxygen_bond_angstrom": 1.228, "share_of_its_oxygens_on_Si": 0.0, "share_of_its_oxygens_on_Hf": 0.3}, "Sr": {"effective_coordination_number": 5.94, "oxygen_bond_angstrom": 2.543, "share_of_its_oxygens_on_Si": 0.33, "share_of_its_oxygens_on_Hf": 0.62}}, "Si_O_Si_bridges": 44, "oxygens_on_one_Si": 8, "O_O_bonds": 0}, "structure_from_the_learned_potentials": {"cell_angstrom": [10.5, 10.5, 30.0], "elements": "Si Si Si O O Si O Si O O O O O Si O Si O Si O O O Si O O Si O O O O O Si Si Si O Si Si O Si O O O O Si O Si O O O O O Si Si O O O Si Si O O O Si O O Si O O O O O O O O Hf O O O Hf O O O O O O O O O O O Hf Hf O O O O Hf O Hf Hf Hf Hf Hf O O O O Hf O Hf O Hf Hf O O O O Hf O O Hf O Hf Hf Hf O O Hf Hf O Hf Hf O O O O Hf O O O O O O O O O O O O Sr C Sr C O O O O Sr Sr O O C O C O O", "tags": "10000010011110101010001000001111110011000001101000111111111011110110100012221221221222211111122111212121121212221121112221122111221221211122122111111111111111111111", "positions_angstrom": [[4.178, 6.083, 12.032], [4.351, 6.326, 8.994], [2.448, 8.462, 8.145], [2.838, 4.144, 6.305], [7.627, 9.33, 5.447], [5.653, 1.527, 7.894], [5.294, 0.614, 9.164], [7.677, 0.293, 6.141], [6.146, 0.677, 6.575], [0.493, 4.289, 12.728], [5.325, 9.426, 13.33], [3.79, 6.274, 10.494], [3.691, 7.468, 12.806], [7.079, 5.138, 6.247], [8.908, 10.324, 12.165], [1.261, 4.443, 6.555], [1.913, 4.09, 10.533], [0.442, 7.311, 6.496], [4.405, 9.212, 10.877], [1.574, 8.473, 6.761], [0.241, 3.421, 5.753], [9.214, 2.897, 6.07], [8.384, 5.061, 12.301], [8.537, 1.519, 5.411], [8.112, 7.9, 6.077], [5.745, 7.101, 8.835], [7.882, 7.853, 7.698], [10.353, 6.924, 7.946], [9.839, 3.799, 10.426], [0.706, 0.335, 11.177], [0.09, 7.582, 9.451], [9.723, 10.302, 10.743], [7.399, 6.312, 11.859], [0.269, 6.165, 10.232], [7.291, 6.694, 8.687], [4.309, 4.074, 6.983], [2.777, 10.117, 12.691], [4.205, 9.65, 16.372], [3.362, 9.729, 8.493], [4.557, 2.524, 7.296], [8.149, 4.062, 5.686], [8.451, 0.153, 7.559], [8.473, 1.536, 8.428], [9.645, 8.792, 10.069], [4.044, 10.361, 9.789], [7.405, 5.312, 7.839], [1.495, 8.37, 9.439], [3.285, 7.091, 8.059], [7.002, 2.208, 8.497], [9.685, 7.836, 5.643], [4.034, 9.076, 12.47], [9.516, 3.907, 12.041], [7.768, 6.547, 10.246], [3.219, 4.865, 12.667], [8.979, 2.497, 12.668], [9.119, 0.99, 13.364], [2.133, 0.811, 11.759], [9.084, 0.978, 9.826], [7.762, 0.58, 14.211], [4.376, 4.826, 8.418], [1.975, 3.876, 12.133], [5.799, 5.847, 12.089], [5.552, 2.518, 13.46], [0.593, 4.626, 9.737], [0.984, 4.418, 8.174], [3.12, 0.979, 10.488], [10.43, 0.784, 14.219], [9.368, 2.627, 7.668], [3.835, 0.566, 17.133], [7.318, 6.586, 5.513], [1.026, 5.926, 5.917], [5.529, 4.662, 6.058], [0.767, 6.339, 20.44], [3.773, 6.338, 22.767], [6.26, 1.091, 24.526], [3.773, 9.837, 22.768], [6.538, 2.88, 20.507], [6.302, 6.338, 22.569], [1.055, 6.334, 22.59], [2.905, 10.101, 19.784], [6.259, 4.589, 24.523], [3.461, 1.084, 24.587], [5.196, 1.087, 20.92], [8.7, 8.085, 24.589], [1.015, 4.584, 24.546], [6.26, 8.094, 24.519], [9.029, 2.831, 22.774], [5.694, 2.965, 11.192], [0.99, 9.686, 20.33], [3.929, 8.216, 19.355], [10.331, 8.122, 20.951], [2.143, 7.787, 20.086], [5.118, 8.211, 20.943], [6.302, 9.845, 22.565], [2.312, 6.335, 24.17], [0.531, 7.959, 12.357], [0.968, 3.009, 20.376], [3.928, 4.375, 19.195], [10.147, 1.082, 23.069], [6.888, 8.614, 17.431], [7.553, 9.836, 24.154], [7.605, 8.013, 20.724], [1.056, 9.836, 22.588], [1.73, 6.53, 17.566], [5.016, 4.356, 20.921], [2.311, 2.833, 24.169], [2.139, 4.839, 19.992], [10.144, 4.582, 23.072], [8.294, 1.89, 17.351], [7.553, 6.335, 24.156], [2.312, 9.835, 24.17], [9.029, 9.833, 22.773], [7.467, 4.59, 20.025], [4.208, 4.654, 17.112], [6.304, 2.834, 22.567], [9.182, 1.032, 18.829], [8.002, 9.742, 18.62], [0.142, 1.046, 20.865], [7.552, 2.832, 24.155], [3.46, 8.085, 24.586], [4.891, 4.587, 23.05], [4.148, 1.041, 19.146], [6.528, 6.413, 20.285], [1.057, 2.829, 22.587], [3.775, 2.836, 22.77], [6.802, 9.782, 20.499], [7.138, 9.135, 14.069], [0.283, 10.251, 18.516], [4.89, 8.089, 23.048], [4.892, 1.087, 23.049], [0.104, 5.386, 16.542], [1.016, 8.086, 24.547], [8.699, 4.582, 24.587], [10.319, 4.591, 21.014], [10.145, 8.085, 23.072], [5.355, 2.74, 18.848], [5.78, 9.826, 15.907], [2.765, 2.479, 19.445], [1.016, 1.086, 24.546], [8.702, 1.081, 24.588], [4.353, 8.281, 17.315], [9.03, 6.334, 22.777], [3.459, 4.586, 24.584], [7.782, 1.22, 20.355], [2.195, 2.288, 12.483], [10.308, 6.131, 18.615], [0.619, 7.789, 14.664], [8.564, 4.474, 17.752], [0.572, 6.011, 17.52], [3.013, 6.746, 15.567], [5.631, 2.746, 12.32], [5.235, 5.85, 15.534], [10.251, 2.804, 18.886], [4.603, 6.293, 19.32], [7.869, 8.374, 15.731], [1.092, 0.078, 16.098], [6.397, 1.792, 16.004], [6.997, 6.89, 18.337], [3.012, 9.274, 15.386], [5.3, 4.925, 16.38], [5.484, 9.785, 18.936], [0.565, 7.88, 13.502], [7.613, 7.625, 12.774], [6.34, 4.2, 16.535]]}, "structure_after_r2SCAN": {"cell_angstrom": [10.5, 10.5, 30.0], "elements": "Si Si Si O O Si O Si O O O O O Si O Si O Si O O O Si O O Si O O O O O Si Si Si O Si Si O Si O O O O Si O Si O O O O O Si Si O O O Si Si O O O Si O O Si O O O O O O O O Hf O O O Hf O O O O O O O O O O O Hf Hf O O O O Hf O Hf Hf Hf Hf Hf O O O O Hf O Hf O Hf Hf O O O O Hf O O Hf O Hf Hf Hf O O Hf Hf O Hf Hf O O O O Hf O O O O O O O O O O O O Sr C Sr C O O O O Sr Sr O O C O C O O", "tags": "10000010011110101010001000001111110011000001101000111111111011110110100012221221221222211111122111212121121212221121112221122111221221211122122111111111111111111111", "positions_angstrom": [[4.267, 6.145, 12.006], [4.351, 6.326, 8.994], [2.448, 8.462, 8.145], [2.838, 4.144, 6.305], [7.627, 9.33, 5.447], [5.653, 1.527, 7.894], [5.303, 0.59, 9.15], [7.677, 0.293, 6.141], [6.146, 0.677, 6.575], [0.574, 4.39, 12.698], [5.602, 9.678, 13.035], [3.797, 6.326, 10.492], [3.89, 7.528, 12.819], [7.079, 5.138, 6.247], [8.98, 10.334, 12.198], [1.261, 4.443, 6.555], [1.995, 4.176, 10.512], [0.442, 7.311, 6.496], [4.291, 9.237, 10.916], [1.574, 8.473, 6.761], [0.241, 3.421, 5.753], [9.214, 2.897, 6.07], [8.443, 5.065, 12.278], [8.537, 1.519, 5.411], [8.112, 7.9, 6.077], [5.745, 7.101, 8.835], [7.882, 7.853, 7.698], [10.353, 6.924, 7.946], [9.919, 3.821, 10.398], [0.729, 0.382, 11.157], [0.094, 7.594, 9.45], [9.761, 10.317, 10.732], [7.442, 6.264, 11.772], [0.308, 6.2, 10.245], [7.291, 6.694, 8.687], [4.309, 4.074, 6.983], [2.814, 10.259, 12.713], [4.699, 9.395, 15.909], [3.362, 9.729, 8.493], [4.557, 2.524, 7.296], [8.149, 4.062, 5.686], [8.451, 0.153, 7.559], [8.473, 1.536, 8.428], [9.66, 8.805, 10.086], [4.034, 10.365, 9.796], [7.405, 5.312, 7.839], [1.49, 8.387, 9.432], [3.285, 7.091, 8.059], [7.002, 2.208, 8.497], [9.685, 7.836, 5.643], [4.119, 9.202, 12.591], [9.617, 3.974, 12.004], [7.853, 6.495, 10.183], [3.293, 4.943, 12.67], [9.146, 2.548, 12.601], [9.312, 1.099, 13.337], [2.164, 0.891, 11.72], [9.069, 0.976, 9.835], [7.957, 0.766, 14.167], [4.376, 4.826, 8.418], [2.055, 3.969, 12.112], [5.86, 5.785, 11.963], [5.261, 2.544, 13.79], [0.653, 4.67, 9.732], [0.984, 4.418, 8.174], [3.122, 1.037, 10.431], [10.68, 0.868, 14.082], [9.368, 2.627, 7.668], [4.373, 0.362, 16.598], [7.318, 6.586, 5.513], [1.026, 5.926, 5.917], [5.529, 4.662, 6.058], [1.48, 6.178, 19.828], [4.444, 6.114, 22.166], [6.932, 0.868, 23.925], [4.444, 9.614, 22.168], [7.216, 2.634, 19.876], [6.974, 6.115, 21.968], [1.727, 6.11, 21.989], [3.516, 9.838, 19.174], [6.931, 4.366, 23.922], [4.132, 0.861, 23.986], [5.861, 0.839, 20.322], [9.371, 7.862, 23.988], [1.686, 4.361, 23.945], [6.932, 7.871, 23.918], [9.701, 2.608, 22.174], [5.758, 2.536, 11.514], [1.63, 9.48, 19.775], [4.519, 7.946, 18.905], [10.975, 7.91, 20.299], [2.943, 7.596, 20.001], [5.862, 7.989, 20.366], [6.973, 9.621, 21.964], [2.983, 6.112, 23.569], [0.095, 7.871, 12.716], [1.624, 2.84, 19.77], [4.583, 4.13, 18.632], [10.819, 0.859, 22.468], [7.702, 8.483, 16.906], [8.224, 9.613, 23.553], [8.31, 7.782, 20.108], [1.728, 9.613, 21.988], [2.024, 6.803, 17.63], [5.689, 4.094, 20.329], [2.983, 2.61, 23.568], [2.761, 4.641, 19.249], [10.816, 4.359, 22.471], [8.565, 1.897, 17.31], [8.224, 6.112, 23.555], [2.983, 9.612, 23.569], [9.701, 9.61, 22.172], [8.114, 4.365, 19.415], [4.666, 4.453, 16.551], [6.976, 2.611, 21.966], [9.832, 0.893, 18.43], [8.74, 9.592, 18.114], [0.755, 0.855, 20.274], [8.224, 2.609, 23.555], [4.131, 7.862, 23.985], [5.562, 4.364, 22.449], [4.756, 0.776, 18.635], [7.209, 6.204, 19.69], [1.728, 2.606, 21.986], [4.447, 2.613, 22.17], [7.463, 9.533, 19.942], [7.463, 9.273, 13.698], [0.925, 10.098, 17.975], [5.562, 7.866, 22.447], [5.564, 0.864, 22.448], [0.992, 5.538, 16.053], [1.687, 7.863, 23.946], [9.37, 4.359, 23.986], [11.032, 4.416, 20.422], [10.817, 7.862, 22.471], [5.951, 2.485, 18.244], [6.31, 9.439, 15.554], [3.44, 2.239, 18.991], [1.688, 0.863, 23.946], [9.374, 0.858, 23.987], [4.469, 8.081, 16.867], [9.701, 6.111, 22.176], [4.13, 4.363, 23.984], [8.46, 0.955, 19.975], [2.25, 2.374, 12.438], [10.65, 5.798, 18.138], [0.932, 8.125, 14.88], [9.077, 4.28, 17.134], [1.05, 6.048, 17.208], [3.216, 6.597, 15.37], [5.518, 2.538, 12.646], [5.52, 5.807, 14.993], [11.006, 2.57, 18.215], [5.278, 6.052, 18.745], [8.605, 8.466, 15.163], [1.742, 0.055, 15.606], [6.637, 1.749, 15.921], [7.665, 6.699, 17.708], [3.642, 9.142, 14.725], [5.713, 4.855, 15.788], [6.152, 9.507, 18.322], [0.477, 7.998, 13.795], [7.632, 7.636, 12.559], [6.817, 4.216, 15.904]]}, "run_times": ["melt and quench of 2 cells with the learned potential PET-MAD, 64 runs (164 atoms): 3,120 to 6,365 s each on 4 vCPUs (AMD EPYC, Intel Xeon).", "r²SCAN relaxation, 126 runs (164 atoms): 110 to 1,113 s each on 16 vCPUs (AMD EPYC, Intel Xeon).", "HSE06 single point, 4 runs (164 atoms): 417 to 576 s each on 16 vCPUs (AMD EPYC)."]}